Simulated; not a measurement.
{"formula": "Sr2IrAu3Ge4", "space_group": "P-4m2", "property": "relaxed structure and formation energy", "method": {"name": "r²SCAN", "program": "our DFT code", "known_error": "On alloys and other crystals with few anions or none in our tests, it missed measured formation enthalpies by 0.05 eV per atom and volumes by 1.5% on average. Its competing phases and elements may have used any of our builds. Put on one zero, their energies agreed within 0.13 meV per atom in nine of ten, but about one magnetic run in fifty ended in another state."}, "notes": ["A learned potential took the relaxation's first steps, and DFT finished it. No distortion of lower symmetry was looked for, except any that an order of spins or orbitals brings, so the crystal may be unstable against one.", "The values with spin–orbit coupling rest on a further run, with no atom moved. All the others leave it out. In our tests on six compounds, our DFT code and VASP differed by 0.01 eV per atom on average in the coupling's effect on the formation energy.", "The hull is built from a list of measured and predicted phases of these elements, in the same method. Most of those were relaxed by a learned potential and then loosely by DFT, which in a few left the potential's cell as it was.", "In our tests the cohesive energies of 22 transition metals missed by 0.4 eV per atom on average, and a compound carries its elements' errors in proportion.", "The states at the Fermi level are averaged over about 0.1 eV.", "A label such as Au1 counts that element's sites, in the structure's order.", "The formation energy is relative to fcc Sr (ferromagnetic in r²SCAN, unlike the real metal; the moments lower that metal by about 8 meV per Sr atom), fcc Ir, fcc Au and diamond Ge.", "Our list of phases has no other structure of this formula, so none was compared."], "caution": "Some of these results are doubtful; see the notes after them.", "structure": {"cell": {"a": 4.428, "c": 10.612}, "sites": [["Sr", "2g", 0, 0.5, 0.2475], ["Ir", "1a", 0, 0, 0], ["Au", "1b", 0.5, 0.5, 0], ["Au", "2g", 0, 0.5, 0.6373], ["Ge", "1c", 0.5, 0.5, 0.5], ["Ge", "1d", 0, 0, 0.5], ["Ge", "2g", 0, 0.5, 0.8803]], "relaxed_in": "r²SCAN", "before_relaxation": {"source": "a calculated one from the Alexandria database", "space_group": "P-4m2", "cell": {"a": 4.5, "c": 10.626}, "sites": [["Sr", "2g", 0, 0.5, 0.247], ["Ir", "1a", 0, 0, 0], ["Au", "1b", 0.5, 0.5, 0], ["Au", "2g", 0, 0.5, 0.6386], ["Ge", "1c", 0.5, 0.5, 0.5], ["Ge", "1d", 0, 0, 0.5], ["Ge", "2g", 0, 0.5, 0.8825]]}}, "values": {"formation_energy_eV_per_atom": -0.493, "energy_above_hull_meV_per_atom": 73, "cohesive_energy_eV_per_atom": 4.14, "band_gap_eV": 0.0, "states_at_fermi_level_per_eV_per_atom": 0.48, "unenhanced_sommerfeld_coefficient_mJ_per_K2_per_mol_of_atoms": 1.14, "density_g_per_cm3": 9.96, "volume_Å3_per_atom": 20.81, "magnetic_order": "none", "list_of_orders": [{"order": "spins opposed in all of the Ir–Ir pairs at 10.61 Å (0.2 μB on Ir)", "energy_meV_per_magnetic_atom": -4.8}, {"order": "parallel spins (0.2 μB on Ir)", "energy_meV_per_magnetic_atom": -4.6}, {"order": "no moments", "energy_meV_per_magnetic_atom": 0}], "formation_energy_with_spin_orbit_eV_per_atom": -0.506, "band_gap_with_spin_orbit_eV": 0.0, "states_at_fermi_level_with_spin_orbit_per_eV_per_atom": 0.48, "dimensions_of_bonding": 3, "is_polar": false, "nearest_neighbours_Å": {"Au–Ge": 2.55, "Ir–Ge": 2.55, "Sr–Au": 3.36}, "neighbours": {"Sr": "6 Au (4 at 3.36 and 2 at 3.44 Å), 8 Ge (4 at 3.41 and 4 at 3.48 Å) and 2 Ir at 3.44 Å [1 more Ge at 3.90 Å]", "Ir": "4 Ge at 2.55 Å, 4 Au at 3.13 Å and 4 Sr at 3.44 Å", "Au1": "4 Ge at 2.55 Å, 4 Ir at 3.13 Å and 4 Sr at 3.44 Å", "Au2": "5 Ge (1 at 2.58 and 4 at 2.65 Å) and 4 Sr at 3.36 Å", "Ge1 and Ge2": "4 Au at 2.65 Å, 4 Ge at 3.13 Å and 4 Sr at 3.48 Å [distorted cuboctahedron]", "Ge3": "2 Ir at 2.55 Å, 3 Au (2 at 2.55 and 1 at 2.58 Å) and 4 Sr at 3.41 Å [1 more Sr at 3.90 Å]"}, "lowest_mixture_of_other_formulas": [{"formula": "SrAu2Ge2", "space_group": "I4/mmm", "share_of_atoms": 0.75, "formation_energy_eV_per_atom": -0.514, "structure_is_from": "the Materials Project"}, {"formula": "SrIr2Ge2", "space_group": "I4/mmm", "share_of_atoms": 0.25, "formation_energy_eV_per_atom": -0.721, "structure_is_from": "the Materials Project"}], "energy_above_that_mixture_meV_per_atom": 73}, "notes_on_the_results": {"notes": ["This is the lowest state found from eight collinear starts. The list's distances and energies, per Ir, are from rougher runs with fewer k-points, on the structure relaxed from parallel spins. With the two compared states relaxed and with the full k-points, the lowest of them loses its moments."]}, "run_times": {"relaxation_and_ground_state": ["The learned potential PET-MAD, first guess at the structure, which DFT may not use (10 atoms): 12 s on 4 vCPUs (AMD EPYC).", "Our DFT code, r²SCAN single point, 10 runs: from 11 s (10 atoms, 144 k-points, light settings) to 65 s (20 atoms, 72 k-points, spin-polarised, light settings) on 4 vCPUs (AMD EPYC), summing to 5.2 min.", "Our DFT code, r²SCAN single point, 8 runs (spin-polarised): from 22 s (10 atoms, 512 k-points) to 54 s (20 atoms, 256 k-points) on 16 vCPUs (AMD EPYC), summing to 4.4 min.", "Our DFT code, r²SCAN relaxation, 2 runs (10 atoms, 196 k-points, spin-polarised, 7 steps): 40 to 50 s each on 16 vCPUs (AMD EPYC).", "Our DFT code, r²SCAN single point with band energies (10 atoms, 256 k-points, bands at 121 k-points): 15 s on 16 vCPUs (AMD EPYC).", "Our DFT code, r²SCAN single point with density of states (10 atoms, 147 k-points, 1,176-point k-mesh for the density of states): 15 s on 16 vCPUs (AMD EPYC).", "Our DFT code, r²SCAN+SOC single point with density of states (10 atoms, 147 k-points, 1,176-point k-mesh for the density of states): 44 s on 16 vCPUs (AMD EPYC).", "Together these used 2.3 vCPU-hours."]}}